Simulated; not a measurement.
{"formula": "Ag4SiO4", "space_group": "P4_2/n", "property": "point defect", "of": {"defect": "Al on Si's site"}, "method": {"name": "r²SCAN supercell at one k-point, searched from several starting structures in PBEsol, relaxed in VASP, given its energies by single points in our DFT code, corrected for its size, and set against HSE06's band edges", "program": "VASP 6.6.1 for the supercells' structures, with our DFT code for their energies, our DFT code for the band edges and the permittivity, and pydefect 0.10.1 for the correction", "known_error": "Twenty-four acceptors' levels were 0.26 eV from measured ones on average, and mostly too deep; formation energies were 0.5 eV off for Schottky and Frenkel pairs, nearly all in halides, and a like calculation of neutral oxygen vacancies was 0.8 eV off. All those tests but the oxygen vacancies' had VASP's energies for the supercells, and not our DFT code's. The cells weren't relaxed again in our DFT code, which would usually change the energies only slightly."}, "notes": ["Charges from +1 to −1 were calculated, in a supercell of 72 atoms whose images lie 10.5 Å apart. There, at one mean-value k-point, away from Γ, VASP relaxed seven defect structures with PBEsol, and then, with r²SCAN, the best at each charge that the defect held. A relaxation stops, often at its first step in the second functional, once it is predicted to gain under 4 meV more in the first or 8 meV in the second, and that gain is counted. One that runs out of steps may have up to 50 meV left. The size correction (after Kumagai and Oba) uses a static permittivity of 8.6 to 9.1 by axis.", "Only the nearest neighbours are listed, so longer bonds may be left out.", "The remaining notes are on the crystal's structure and ground state.", "r²SCAN puts Cu's and Ag's filled d levels too high, so such a compound's gap is typically 0.8 to 1.5 eV too narrow, and can close."], "caution": "Some of these results are doubtful; see the notes after them.", "structure": {"origin_choice": 2, "cell": {"a": 7.415, "c": 4.758}, "sites": [["Ag", "8g", 0.0733, 0.6389, 0.208], ["Si", "2a", 0.25, 0.25, 0.25], ["O", "8g", 0.0794, 0.1871, 0.0549]], "relaxed_in": "r²SCAN", "starting_structure": "a measured one from the Crystallography Open Database"}, "values": {"host_band_gap_eV": 1.85, "stable_charges": [0, -1], "transition_levels": [{"charges": "0/-1", "above_valence_band_eV": 0.22, "below_conduction_band_eV": 1.63, "kind": "shallow acceptor"}], "formation_energy_with_fermi_level_at_valence_band_top_eV": {"0": 1.69, "-1": 1.91}, "formation_energy_with_fermi_level_in_mid_gap_eV": 0.98, "growth_for_these_energies": {"chemical_potentials_from_elements_at_0_K_eV": {"Al": -7.86, "Si": -8.22}, "in_equilibrium_with": ["solid SiO₂ from the Materials Project", "solid Ag₃O from the Materials Project", "solid AgAlO₂ from the Materials Project"]}}, "ground_state": {"method": "r²SCAN", "program": "our DFT code", "energy_above_hull_meV_per_atom": 0, "magnetic_order": "none"}, "notes_on_the_results": {"notes": ["Aligned by the mean electrostatic potential, HSE06's valence-band top lies 0.68 eV below r²SCAN's, and its conduction-band bottom 0.20 eV above r²SCAN's, whose gap is 0.97 eV with the supercell's settings. Unless it is said below, a deep level stays put while those edges move, so its depth changes by that edge's shift.", "The formation energies and levels are from single points in our DFT code with r²SCAN, at the same k-point, on the structures that VASP relaxed: the perfect cell's and the defect's at a charge of −1. The elements' energies are our DFT code's too, as the chemical potentials are. The structures, the spins, the orbitals that decide which states count and the band masses are VASP's. So are r²SCAN's own gap and band edges above.", "The level (0/−1) is shallow: no deeper state of its hole was found by a search that began in PBEsol, and a hydrogen-like model with a calculated band mass of 1.3 free-electron masses binds it by roughly 0.22 eV.", "At a charge of −1, it has 4 O at 1.76 Å, where Si had 4 O at 1.64 Å.", "By these energies the crystal can't form from O₂ at 1000 K and 1 bar (−1.10 eV for O), so the growth that needs the least of that gas is taken, whether or not it is the best."]}, "run_times": {"this_property": ["Our DFT code, r²SCAN single point, 3 runs: from 9 s (18 atoms, 45 k-points) to 28 s (72 atoms, 1 k-point, charged cell) on 4 vCPUs, summing to 63 s.", "Our DFT code, HSE06 single point with band energies (18 atoms, 54 k-points, bands at 2 k-points): 82 s on 16 vCPUs (AMD EPYC).", "Our DFT code, r²SCAN single point with band energies (18 atoms, 64 k-points, bands at 4 k-points): 10 s on 4 vCPUs (AMD EPYC).", "Our DFT code, r²SCAN DFPT Γ-point phonons, permittivity and Born charges with their ground state (18 atoms, 90 k-points, further k-points of its own for the field's response): 4.6 min on 4 vCPUs (Intel Xeon 6975P-C).", "pydefect, finite-size charge corrections, 7 runs: 2 to 3 s each on 4 vCPUs (AMD EPYC), summing to 17 s.", "Its runs, timed or not, include those on the perfect crystal, and any on an element, but not those behind its hull of competing phases."]}}